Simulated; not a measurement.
{"material": "amorphous SiO₂/largely crystalline HfO₂ with an oxide layer of 50% Cs and 50% Sc", "family": "dipole layers between amorphous silica and largely crystalline hafnia", "design": {"dopant": "Cs", "codopant": "Sc", "share": 50}, "added_cations_1e14_per_cm2": {"Cs": 3.63, "Sc": 3.63}, "method": "Learned potentials made this structure. NEP89 quenched the two films, and PET-MAD relaxed them, and then, with every mass set to 25 u, melted the middle of the stack at 5000 K, held it at 3200 K for 4.5 ps, cooled it to 1400 K in 9 ps and then to 100 K, and relaxed it. r²SCAN at 500 eV (PAW, Γ point, dipole correction) then relaxed it for up to 12 steps, towards 0.12 eV/Å. Atoms tagged 0 stayed where the potentials put them, and those tagged 2 moved as one body. The undoped stacks' and crystalline oxides' values were calculated beforehand in the DFT code, with the same PAW files. A threshold shift is the vacuum step of a blank, which is the same stack with a layer of HfO₂, less this stack's.", "check_against_measurements": "This method missed its check: for six elements, differences between mean shifts were 0.32 V off, where 0.25 was allowed and predicting no change gives 0.44. That supports a large change's direction, and not its size. The other quantities are unchecked. No measured shift was compared for Cs. Measured with Sc alone, in other stacks: −0.05 V for a whole film of its oxide, with fixed charge taken out (Adachi et al., ECS Transactions 11(4), 157, 2007).", "limits": "There is no silicon channel, gate metal or fixed charge, and the layer was put at the interface by hand. The potentials have no explicit long-range electrostatics. PET-MAD's energies favour large dipoles more than r²SCAN's do, so it probably exaggerates differences between layers. The slab's free faces can set its gap. The melt's height is fixed by an assumed volume for each oxide, which the added thickness mostly repeats.", "note": "This is one small glass. Its step scatters from glass to glass by 0.6 to 1.2 V, depending on the layer, so only the mean of many is a prediction. A state's shares are as the DFT code divides it among the atoms, and another division would give other shares.", "zero_of_the_shifts": "The blank only adds HfO₂ to HfO₂, which should shift nothing, yet its vacuum step lies 0.26 ± 0.05 V from that of the stack with no layer, for an unknown cause. So the zero of these shifts is unsure by about that much, and those from the blank were mostly more negative than the measured ones.", "threshold_shift_of_all_cells_V": {"mean": -1.004, "standard_error": 0.094, "cells": 127, "mean_from_the_stack_with_no_layer": -0.738}, "r2SCAN": {"vacuum_step_hafnia_less_silica_eV": 0.85, "slab_gap_eV": 3.239, "highest_filled_state_shares": {"O": 0.95, "Si": 0.0, "Hf": 0.04, "Cs": 0.01, "Sc": 0.0}, "lowest_empty_state_shares": {"O": 0.67, "Si": 0.27, "Hf": 0.0, "Cs": 0.02, "Sc": 0.04}, "threshold_shift_V": -2.245, "largest_force_left_eV_per_angstrom": 0.036, "dopants": {"Cs": {"effective_coordination_number": 4.83, "oxygen_bond_angstrom": 3.058, "share_of_its_oxygens_on_Si": 0.63, "share_of_its_oxygens_on_Hf": 0.53}, "Sc": {"effective_coordination_number": 5.02, "oxygen_bond_angstrom": 2.073, "share_of_its_oxygens_on_Si": 0.29, "share_of_its_oxygens_on_Hf": 0.81}}, "Si_O_Si_bridges": 43, "oxygens_on_one_Si": 10, "O_O_bonds": 0}, "structure_from_the_learned_potentials": {"cell_angstrom": [10.5, 10.5, 30.0], "elements": "O O Si O Si O O O O O Si Si O O O O O O O Si O O Si O O O O O Si O O O O Si O Si O Si O O Si O O O Si O O O Si O Si Si Si Si Si O O O O O O O O O Si Si Si Si O Si O Si O O O Hf O O O O O O O Hf Hf O O O O O Hf Hf O O O O O O Hf Hf O O Hf O Hf O O Hf Hf O Hf Hf O O Hf O Hf O O Hf O O O O O O Hf O Hf O O Hf O O O Hf O Hf Hf O O Hf Hf O Cs Sc Cs O O Sc Cs O O O O Cs O O Sc Sc", "tags": "1110110010000111110001001100101010111010100110110100000000110000011111112122121211122221112122111121111112211221122212222121222211221112112221121111111111111111", "positions_angstrom": [[1.593, 3.504, 11.887], [10.125, 4.818, 9.56], [1.934, 0.628, 9.662], [2.556, 7.418, 8.873], [0.493, 2.263, 11.695], [4.952, 2.673, 15.975], [2.048, 0.667, 8.046], [3.734, 3.728, 6.112], [1.533, 9.579, 10.019], [0.396, 8.59, 7.828], [4.088, 7.032, 8.522], [5.14, 9.681, 6.993], [4.251, 5.845, 7.435], [0.511, 1.134, 12.759], [7.162, 3.735, 12.611], [9.115, 5.568, 11.736], [0.143, 7.348, 10.139], [3.255, 5.644, 11.992], [7.866, 5.01, 7.723], [4.957, 4.532, 6.797], [5.914, 10.472, 8.195], [8.107, 0.093, 9.519], [1.022, 4.642, 8.686], [4.654, 8.32, 7.732], [7.218, 1.51, 14.171], [6.443, 8.79, 10.338], [7.579, 8.41, 8.024], [7.849, 2.363, 8.462], [8.107, 1.572, 15.595], [9.134, 9.117, 5.951], [9.564, 3.065, 11.568], [1.551, 3.405, 7.774], [7.384, 4.141, 10.166], [1.189, 8.236, 9.176], [5.229, 1.767, 12.401], [9.49, 6.187, 10.236], [2.456, 3.556, 15.26], [7.139, 3.821, 8.542], [4.184, 4.945, 16.547], [9.204, 5.132, 5.58], [2.703, 4.409, 11.163], [6.347, 9.361, 5.918], [3.873, 10.435, 6.32], [2.23, 4.9, 9.698], [6.522, 7.158, 10.487], [7.524, 7.031, 5.837], [6.368, 6.608, 11.97], [0.823, 1.685, 10.162], [2.306, 0.413, 6.462], [3.342, 1.001, 10.442], [7.704, 5.474, 6.175], [7.001, 9.549, 9.018], [0.225, 5.644, 5.968], [2.143, 3.384, 6.232], [7.676, 8.526, 6.398], [5.615, 3.677, 8.013], [6.231, 4.824, 5.768], [2.024, 1.841, 5.729], [5.173, 6.621, 9.681], [7.65, 1.489, 11.489], [0.423, 7.21, 5.512], [0.58, 5.734, 7.562], [1.295, 9.807, 5.796], [1.266, 4.502, 5.403], [0.193, 8.676, 6.236], [4.033, 3.836, 15.309], [8.369, 4.114, 11.522], [7.4, 1.522, 9.845], [8.022, 6.79, 9.874], [6.796, 2.098, 12.764], [5.787, 1.772, 9.88], [4.566, 1.941, 10.907], [9.18, 6.953, 22.762], [2.975, 3.321, 18.684], [7.43, 9.705, 24.536], [5.683, 8.416, 24.156], [9.268, 5.459, 18.764], [2.184, 4.433, 22.572], [3.928, 0.387, 20.999], [3.934, 2.023, 24.595], [10.441, 8.037, 16.717], [2.175, 0.743, 19.105], [9.196, 8.034, 18.932], [9.186, 3.174, 24.16], [0.432, 0.589, 23.062], [5.688, 4.424, 22.576], [0.436, 2.023, 24.589], [5.819, 5.516, 18.74], [0.223, 0.334, 20.889], [7.504, 0.363, 20.871], [9.181, 8.417, 24.154], [9.173, 9.377, 20.476], [3.927, 9.707, 24.53], [7.431, 7.265, 24.583], [0.283, 5.158, 16.524], [5.542, 0.313, 18.937], [3.919, 5.66, 20.923], [0.518, 8.317, 20.493], [7.432, 5.834, 23.056], [9.378, 3.971, 17.083], [7.277, 7.956, 17.237], [7.194, 8.25, 20.301], [5.626, 9.486, 20.496], [0.646, 3.127, 20.462], [2.238, 9.442, 20.262], [3.929, 7.267, 24.582], [3.932, 4.462, 24.528], [2.288, 4.478, 20.37], [0.276, 1.615, 19.245], [0.428, 9.708, 24.527], [3.93, 5.836, 23.056], [8.861, 9.069, 17.129], [7.471, 5.276, 20.864], [7.436, 2.021, 24.597], [3.932, 0.589, 23.068], [0.434, 4.464, 24.524], [5.902, 3.934, 17.303], [5.686, 9.675, 22.578], [2.183, 6.955, 22.758], [5.686, 3.171, 24.163], [2.185, 1.703, 22.774], [8.872, 2.801, 19.24], [5.682, 6.949, 22.766], [4.001, 8.458, 20.194], [2.179, 9.679, 22.572], [9.184, 4.428, 22.573], [2.185, 3.175, 24.158], [5.685, 1.7, 22.781], [3.999, 1.732, 19.474], [0.523, 2.72, 17.578], [9.183, 1.703, 22.776], [7.434, 0.586, 23.069], [1.959, 8.61, 18.445], [0.475, 5.592, 20.955], [3.984, 3.113, 20.906], [2.181, 8.419, 24.152], [9.158, 0.103, 18.679], [5.516, 4.525, 20.483], [0.431, 5.838, 23.05], [7.436, 4.461, 24.531], [9.176, 9.678, 22.576], [9.398, 4.411, 20.465], [0.584, 7.236, 18.567], [0.432, 7.268, 24.578], [4.348, 7.808, 17.053], [7.362, 1.363, 18.987], [9.122, 9.524, 12.563], [4.754, 4.421, 13.996], [4.113, 3.527, 10.938], [5.162, 5.069, 12.3], [1.453, 0.77, 15.426], [5.877, 2.912, 19.134], [7.541, 4.75, 16.72], [9.211, 2.732, 15.444], [1.873, 5.652, 18.716], [0.86, 5.894, 13.924], [8.69, 0.053, 15.723], [7.306, 1.949, 16.988], [7.533, 6.731, 18.838], [1.978, 4.23, 17.158]]}, "structure_after_r2SCAN": {"cell_angstrom": [10.5, 10.5, 30.0], "elements": "O O Si O Si O O O O O Si Si O O O O O O O Si O O Si O O O O O Si O O O O Si O Si O Si O O Si O O O Si O O O Si O Si Si Si Si Si O O O O O O O O O Si Si Si Si O Si O Si O O O Hf O O O O O O O Hf Hf O O O O O Hf Hf O O O O O O Hf Hf O O Hf O Hf O O Hf Hf O Hf Hf O O Hf O Hf O O Hf O O O O O O Hf O Hf O O Hf O O O Hf O Hf Hf O O Hf Hf O Cs Sc Cs O O Sc Cs O O O O Cs O O Sc Sc", "tags": "1110110010000111110001001100101010111010100110110100000000110000011111112122121211122221112122111121111112211221122212222121222211221112112221121111111111111111", "positions_angstrom": [[1.577, 3.508, 11.876], [10.122, 4.817, 9.544], [1.945, 0.629, 9.669], [2.556, 7.418, 8.873], [0.492, 2.264, 11.668], [5.056, 2.677, 15.932], [2.048, 0.667, 8.046], [3.734, 3.728, 6.112], [1.542, 9.58, 10.01], [0.396, 8.59, 7.828], [4.088, 7.032, 8.522], [5.14, 9.681, 6.993], [4.251, 5.845, 7.435], [0.515, 1.11, 12.702], [7.174, 3.718, 12.605], [9.114, 5.558, 11.726], [0.152, 7.338, 10.127], [3.264, 5.646, 11.975], [7.866, 5.01, 7.723], [4.957, 4.532, 6.797], [5.914, 10.472, 8.195], [8.105, 0.096, 9.504], [1.022, 4.642, 8.686], [4.654, 8.32, 7.732], [7.283, 1.479, 14.174], [6.436, 8.793, 10.328], [7.579, 8.41, 8.024], [7.849, 2.363, 8.462], [8.176, 1.513, 15.628], [9.134, 9.117, 5.951], [9.559, 3.052, 11.514], [1.551, 3.405, 7.774], [7.381, 4.154, 10.159], [1.189, 8.236, 9.176], [5.249, 1.745, 12.416], [9.494, 6.183, 10.239], [2.552, 3.587, 15.24], [7.139, 3.821, 8.542], [4.293, 4.94, 16.567], [9.204, 5.132, 5.58], [2.703, 4.404, 11.172], [6.347, 9.361, 5.918], [3.873, 10.435, 6.32], [2.234, 4.89, 9.695], [6.532, 7.164, 10.484], [7.524, 7.031, 5.837], [6.386, 6.633, 11.966], [0.845, 1.71, 10.128], [2.306, 0.413, 6.462], [3.356, 0.983, 10.45], [7.704, 5.474, 6.175], [7.001, 9.549, 9.018], [0.225, 5.644, 5.968], [2.143, 3.384, 6.232], [7.676, 8.526, 6.398], [5.615, 3.677, 8.013], [6.231, 4.824, 5.768], [2.024, 1.841, 5.729], [5.184, 6.626, 9.67], [7.65, 1.474, 11.49], [0.423, 7.21, 5.512], [0.58, 5.734, 7.562], [1.295, 9.807, 5.796], [1.266, 4.502, 5.403], [0.193, 8.676, 6.236], [4.126, 3.855, 15.329], [8.369, 4.105, 11.52], [7.403, 1.52, 9.856], [8.03, 6.791, 9.862], [6.819, 2.083, 12.789], [5.789, 1.77, 9.886], [4.576, 1.932, 10.93], [9.304, 6.94, 22.792], [3.104, 3.31, 18.697], [7.554, 9.693, 24.565], [5.807, 8.404, 24.186], [9.385, 5.421, 18.772], [2.309, 4.42, 22.602], [4.044, 0.379, 21.025], [4.058, 2.01, 24.624], [10.561, 8.003, 16.764], [2.292, 0.732, 19.13], [9.314, 8.013, 18.988], [9.311, 3.162, 24.19], [0.556, 0.576, 23.091], [5.812, 4.412, 22.605], [0.56, 2.01, 24.619], [5.959, 5.479, 18.748], [0.34, 0.331, 20.915], [7.628, 0.364, 20.892], [9.305, 8.405, 24.184], [9.289, 9.372, 20.52], [4.052, 9.694, 24.56], [7.556, 7.253, 24.612], [0.365, 5.077, 16.513], [5.656, 0.298, 18.968], [4.046, 5.64, 20.934], [0.641, 8.319, 20.545], [7.556, 5.821, 23.086], [9.482, 3.908, 17.127], [7.421, 7.893, 17.267], [7.305, 8.254, 20.334], [5.737, 9.48, 20.54], [0.769, 3.121, 20.464], [2.367, 9.443, 20.312], [4.053, 7.255, 24.612], [4.056, 4.45, 24.557], [2.412, 4.466, 20.398], [0.395, 1.593, 19.276], [0.552, 9.696, 24.556], [4.055, 5.823, 23.086], [8.984, 9.024, 17.185], [7.599, 5.276, 20.881], [7.56, 2.008, 24.626], [4.057, 0.576, 23.098], [0.558, 4.451, 24.553], [6.013, 3.9, 17.319], [5.81, 9.663, 22.607], [2.307, 6.943, 22.788], [5.811, 3.158, 24.192], [2.309, 1.69, 22.803], [8.992, 2.785, 19.249], [5.806, 6.937, 22.795], [4.122, 8.444, 20.263], [2.304, 9.666, 22.602], [9.308, 4.415, 22.602], [2.309, 3.162, 24.188], [5.809, 1.687, 22.81], [4.118, 1.719, 19.505], [0.648, 2.676, 17.588], [9.307, 1.691, 22.806], [7.558, 0.574, 23.099], [2.099, 8.575, 18.508], [0.593, 5.586, 20.961], [4.098, 3.098, 20.932], [2.305, 8.407, 24.181], [9.279, 0.086, 18.698], [5.638, 4.508, 20.508], [0.555, 5.825, 23.08], [7.561, 4.449, 24.56], [9.3, 9.666, 22.605], [9.525, 4.395, 20.493], [0.709, 7.231, 18.662], [0.557, 7.255, 24.608], [4.485, 7.804, 17.16], [7.474, 1.336, 19.025], [9.076, 9.527, 12.813], [4.827, 4.456, 14.002], [4.104, 3.507, 10.952], [5.172, 5.095, 12.315], [1.53, 0.82, 15.403], [6.002, 2.891, 19.161], [7.648, 4.661, 16.69], [9.304, 2.643, 15.469], [1.964, 5.618, 18.724], [0.868, 5.967, 14.022], [8.738, -0.017, 15.726], [7.367, 1.886, 17.001], [7.66, 6.703, 18.908], [2.077, 4.208, 17.186]]}, "run_times": ["melt and quench of 2 cells with the learned potential PET-MAD, 64 runs (160 atoms): 2,066 to 4,854 s each on 4 vCPUs (AMD EPYC, Intel Xeon).", "r²SCAN relaxation, 127 runs (160 atoms): 124 to 1,353 s each on 16 vCPUs (AMD EPYC, Intel Xeon).", "HSE06 single point, 4 runs (160 atoms): 469 to 1,361 s each on 16 vCPUs (AMD EPYC, Intel Xeon)."]}